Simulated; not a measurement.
{"formula": "Nd4Bi3", "space_group": "I-43d", "property": "electron–phonon coupling and superconductivity", "method": {"name": "An attempt at harmonic phonons and their coupling to the electrons by linear response in r²SCAN, without spin–orbit coupling, and then at the isotropic Eliashberg equations, with an assumed μ* of 0.13, the conventional value (arXiv:cond-mat/9604124), which we take at the phonons' root mean square energy", "program": "our DFT code", "known_error": "In our tests on 39 superconductors it gave 0.3 to 5.5 times the measured transition temperature, and typically 1.3 times, on 20 its λ was typically 1.5 times the value inferred from experiment, and a few metals that hardly superconduct, or don't, got transitions of up to 12 K, but no crystal in those tests has 4f moments."}, "notes": ["The 4f moments of Nd, which would break the pairs and could remove any transition, are left out. Spin–orbit coupling is left out, which may matter with Bi.", "The second relaxation and the linear response have no dispersion forces.", "The remaining notes are on the crystal's structure and ground state.", "Nd is calculated as trivalent, with its 4f electrons held in the core, so their moment and levels are left out. Its PAW file is pslibrary's, regenerated with an added f projector that was set by agreement with VASP.", "The ground state's values with spin–orbit coupling are our DFT code's without it, plus the changes that VASP finds in r²SCAN, since our DFT code can't add it with our PAW files that hold 4f electrons in the core."], "caution": "Some of these results are doubtful; see the notes after them.", "structure": {"cell": {"a": 9.638}, "sites": [["Nd", "16c", 0.0712, 0.0712, 0.0712], ["Bi", "12a", 0.375, 0, 0.25]], "relaxed_in": "r²SCAN+rVV10", "starting_structure": "a calculated one from the Materials Project"}, "values": {"electron_phonon_coupling_lambda": null, "superconducting_temperature_without_4f_moments_K": null}, "ground_state": {"method": "r²SCAN+rVV10", "program": "our DFT code", "energy_above_hull_meV_per_atom": 26, "magnetic_order_without_4f_moments": "ferromagnetic"}, "notes_on_the_results": {"notes": ["No value is given. The ground state has moments, which a run in PBEsol didn't keep, and this calculation is of the crystal without them.", "The run's numbers follow all the same. They may be far off.", "Our DFT code relaxed the crystal again in r²SCAN, where its volume is 0.9% larger. Linear response gave its harmonic phonons and their coupling to the electrons, on a mesh that stands for a supercell 17 Å wide. The electrons' smearing of 0.4 eV, with which the phonons were calculated, can hide a weak charge-density wave. For the sums over the Fermi surface, the phonons and their coupling were interpolated onto a much denser mesh.", "Coupling: λ = 0.77, with 1.21 states per eV per atom at r²SCAN's Fermi level. The density of states is averaged over much less than 0.1 eV, and a mean over that range differs from it. The phonons that couple have a logarithmic mean of 8.1 meV and a root mean square of 9.5 meV, so λ⟨ω²⟩ = 69 meV². That product goes inversely as the mass of the atoms that move, so it weighs light atoms most, and compares the strength of scattering only between crystals of like masses. The highest phonon is 15.5 meV.", "Phonons under 7.8 meV give half of λ. By wavevector, the 47% of the zone that couples most strongly gives half. The three lowest of the 42 branches give 15%. By the atoms that move, Nd gives 0.43 and Bi gives 0.34.", "Transition: the isotropic Eliashberg equations give 3.0 K with an assumed repulsion of μ* = 0.13 at the phonons' root mean square energy, 3.9 K with 0.10 and 2.2 K with 0.16. McMillan's formula gives 3.2 K, and Allen and Dynes's 3.3 K.", "The anisotropic equations, which let the gap vary over the Fermi surface as it can in a clean crystal, and follow the density of states away from the Fermi level, give 3.2 K. At a quarter of that temperature, the middle 90% of the states at the Fermi level have gaps of 0.43 to 0.56 meV, a spread of 27% of their mean.", "The coupling makes the electrons 1 + λ = 1.77 times as heavy, and with that their heat capacity over the temperature is γ = 35.14 mJ/(mol K²) per formula unit. The bands alone give a plasma energy of E = 2.2 eV and a Fermi speed of v = 0.22 × 10⁶ m/s, in the mean over directions. Without defects, the London penetration depth is then ħc√(1 + λ)/E = 121 nm. Mitrović's fit gives a superconducting gap of Δ = 0.476 meV for the isotropic transition, and so a coherence length of ħv/(πΔ(1 + λ)) = 54.8 nm.", "With an eighth of the points on the mesh for the Fermi surface, λ comes out within 1%, and the transition within 0.1 K. The full mesh's density of states is within 3% of the converged one. The phonons' own mesh wasn't refined.", "The remaining notes are on the crystal's structure and ground state.", "DFT often gives a metal weak moments, outside its 4f shells, that the real one lacks, so this one's may not be real. In the real crystal, ordered 4f spins can induce such weak moments, and set their order."]}, "run_times": {"this_property": ["Our DFT code, r²SCAN single point, 2 runs (14 atoms): 14 s (3×3×3 k-mesh) and 35 s (6×6×6 k-mesh) on 4 vCPUs (Intel Xeon).", "Our DFT code, r²SCAN relaxation (14 atoms, 5×5×5 k-mesh, 4 steps): 10 s on 16 vCPUs (AMD EPYC).", "Our DFT code, r²SCAN DFPT electron–phonon coupling with its ground state, Boltzmann resistivity and Eliashberg equations (14 atoms, 4×4×4 k-mesh, 2×2×2 q-mesh, 10×10×10 fine k- and q-mesh): 20 min on 60 vCPUs (Intel Xeon).", "Together these used 20 vCPU-hours."]}}